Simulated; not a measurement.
{"formula": "Ca2PdScO6", "space_group": "P2_1/c", "property": "electric field gradients and quadrupole couplings", "method": {"name": "r²SCAN", "program": "dft", "known_error": "In our tests on 74 crystals, none a known magnet or with a U, 83 quadrupole couplings lay typically 10% from the measured ones, but small ones can be far off, and in four salts with nearly degenerate d orbitals Fe's Mössbauer splittings were mostly 1.6 to 3 times too large."}, "notes": ["The gradients are for atoms at rest. Vzz is the tensor's principal value of largest size. A coupling is the size of eQVzz/h, for the isotope's tabulated quadrupole moment Q (Stone, IAEA, INDC(NDS)-0833, 2021). A site's number counts its element's sites in the structure's order.", "The gradients are those of the magnetic state, whose order, uneven filling of the orbitals or slight distortion can give a site a gradient or an asymmetry that the structure's symmetry forbids. Where it makes a site's atoms differ, the largest is given. An NQR line leaves out the hyperfine field of that order, which would split it.", "The remaining notes are on the crystal's structure and ground state.", "Without a U, r²SCAN can turn an insulating oxide or halide with moments into a metal.", "r²SCAN can give a metal moments that are too large, or that the real one lacks, and can choose the wrong order."], "caution": "Some of these results are doubtful; see the notes after them.", "structure": {"cell": {"a": 5.443, "b": 5.607, "c": 9.448, "beta": 124.8}, "sites": [["Ca", "4e", 0.2357, 0.0559, 0.75], ["Pd", "2a", 0, 0, 0], ["Sc", "2d", 0.5, 0, 0.5], ["O", "4e", 0.1408, 0.2094, 0.449], ["O", "4e", 0.2426, 0.6977, 0.45], ["O", "4e", 0.3394, 0.0299, 0.2431]], "relaxed_in": "r²SCAN", "starting_structure": "a calculated one from the Alexandria database"}, "values": {"sites": {"Ca": {"Vzz_1e21_V_per_m2": -2.24, "asymmetry": 0.11, "isotope": "43Ca", "quadrupole_coupling_size_MHz": 2.21, "highest_NQR_line_MHz": 0.472}, "Pd": {"Vzz_1e21_V_per_m2": null}, "Sc": {"Vzz_1e21_V_per_m2": -0.73, "asymmetry": 0.68, "Vzz_axis": "at 20° to its shortest bond (to O)", "isotope": "45Sc", "quadrupole_coupling_size_MHz": 3.87, "highest_NQR_line_MHz": 0.788}, "O1": {"Vzz_1e21_V_per_m2": 10.7, "asymmetry": 0.44, "isotope": "17O", "quadrupole_coupling_size_MHz": 6.6, "highest_NQR_line_MHz": 1.91}, "O2": {"Vzz_1e21_V_per_m2": 10.8, "asymmetry": 0.28, "isotope": "17O", "quadrupole_coupling_size_MHz": 6.71, "highest_NQR_line_MHz": 1.98}, "O3": {"Vzz_1e21_V_per_m2": 10.9, "asymmetry": 0.22, "isotope": "17O", "quadrupole_coupling_size_MHz": 6.76, "highest_NQR_line_MHz": 2.01}}}, "ground_state": {"method": "r²SCAN", "program": "dft", "energy_above_hull_meV_per_atom": 58, "magnetic_order": "ferromagnetic"}, "notes_on_the_results": {"notes": ["In 10²¹ V/m², Vzz comes out as +3.64 (asymmetry 0.96) at Pd. That isn't given as a value, since it's what is left of large parts that cancel, on which our codes have disagreed.", "At Ca, O1, O2 and O3, a coarser mesh of k-points may change the gradient by up to a quarter, or by 0.04 × 10²¹ V/m² where it is small.", "Where the asymmetry is near 1, Vzz's sign and axis say little."]}, "run_times": {"this_property": ["r²SCAN single point with electric field gradients, 2 runs (20 atoms, spin-polarised): 43 s (378 k-points) and 1.7 min (768 k-points) on 16 vCPUs (AMD EPYC)."]}}